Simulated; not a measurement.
{"formula": "RbSnF5", "space_group": "C2/c", "property": "Bader charges", "method": {"name": "r²SCAN, with Bader's analysis of the density", "program": "our DFT code", "known_error": "In our tests on over 100 crystals, our DFT code's and VASP's mean charges of an element differed by 0.01 e in the median, and by about 0.3 e at most, in perchlorates, where our DFT code's match a calculation with all the electrons."}, "notes": ["A Bader charge is not an oxidation state: in a salt it's usually smaller, and in an alloy it also counts how the atoms share the space.", "Our own script averages the atoms' charges, and gives any maximum of the density on a bond between two like atoms of a non-metal or metalloid to those atoms.", "The values leave out spin–orbit coupling.", "The remaining notes are on the crystal's structure and ground state.", "The gap of a halide in r²SCAN is typically 25 to 35% too narrow, by our tests."], "values": {"mean_charges_e": {"Rb": 0.94, "Sn": 2.84, "F": -0.76}, "mean_basin_volumes_Å3": {"Rb": 26.7, "Sn": 9.5, "F": 17.4}}, "structure": {"cell": {"a": 10.136, "b": 7.696, "c": 8.196, "beta": 113.09}, "sites": [["Rb", "4e", 0, 0.474, 0.25], ["Sn", "4a", 0, 0, 0], ["F", "4e", 0, 0.0405, 0.25], ["F", "8f", 0.0099, 0.2515, 0.9775], ["F", "8f", 0.2065, 0.0131, 0.6017]], "relaxed_in": "r²SCAN", "starting_structure": "a calculated one from the Alexandria database"}, "ground_state": {"method": "r²SCAN", "program": "our DFT code", "energy_above_hull_meV_per_atom": 18, "magnetic_order": "none"}, "notes_on_the_results": {"notes": ["The basins leave out 16% of the cell, where the density is under 0.001 electrons per bohr³.", "The remaining notes are on the crystal's structure and ground state.", "The crystal lies 18 meV per atom above another structure of this formula, one built by analogy with a form of RbIrF₅, in space group C2/c too but 16% smaller in volume."]}, "run_times": {"this_property": ["Our DFT code, r²SCAN single point with Bader charges (14 atoms, 144 k-points): 5 s on 16 vCPUs (AMD EPYC)."]}}